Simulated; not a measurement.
{"material": "amorphous Zn₆₄Sn₂₆Ga₁₀ oxide", "family": "amorphous oxide semiconductors", "design": {"base": "Zn", "second": "Sn", "second_percent": 26, "third": "Ga", "third_percent": 10, "fourth": null, "fourth_percent": 0}, "nominal_atomic_percent": {"Ga": 4.33, "O": 56.71, "Sn": 11.26, "Zn": 27.71}, "method": "One cell of this glass, which learned potentials quenched from the melt and DFT then relaxed. One cell's values scatter about the glass's. Springs kept the hot anions from pairing. So fast a quench leaves more disorder than a real glass has, and the composition may really crystallise or unmix. VASP then calculated the cells in r²SCAN+rVV10 at one k-point, without spin. A cell counts as relaxed if no force is over 0.15 eV/Å. A learned potential proposes how the ions follow a strain or a field, and directions in which it slides are pinned. That can leave one cell's modulus a fifth too high. The moduli are Voigt's averages, an upper bound. Neighbours are counted within 1.32 times the cation's usual distance to its three nearest anions, and their means are over the cations. The mean bond length averages each kind of bond's median. The formation energy is from the elements' crystals and molecules, whose runs had their own cutoff and k-meshes, with no correction. The electrons' responses are plain r²SCAN's. ε∞ is from our DFT code, by perturbation theory on a 3×3×3 mesh, with the cells as VASP had relaxed them. The ions' part of κ is VASP's, with Born charges from a finite field at one k-point. The spectrum is VASP's, of independent electrons on a 3×3×3 mesh, with the empty bands raised by HSE06's shift. Tauc's line is fitted where α is 30,000 to 200,000 per cm, and no gap is given where it ends well below the cells' lowest transitions. The index is at 633 nm, from our DFT code's ε∞, with that spectrum's dispersion.", "check_against_measurements": {"summary": "Against measurements on dense films and bulk glasses of oxides and oxynitrides, this method's mean error, and its root-mean-square error in a change, were: density 1% low and 5% (45 cases); Young's modulus 18% low and 21% (29 cases); index 1% high and 3% (34 cases); dielectric constant κ 3% low and 37% (76 cases); Tauc gap 13% low and 23% (31 cases, and 1 with no value). Over amorphous materials of all sorts, they were 1% high and 2% for 50 bond lengths, and 1% high and 13% for 53 coordination numbers. No formation energy or thermal conductivity was compared. Those cases had ε∞ from VASP's finite field at one k-point, so the index and κ with our DFT code's ε∞ haven't been compared with measurements.", "properties": {"density": {"bar": "met", "least_change_taken_as_resolved": "12%"}, "Young's modulus": {"bar": "missed, with an error in a change of 21% (23% among films), against a bar of 11% and 64% for predicting no change", "least_change_taken_as_resolved": "26%"}, "refractive index": {"bar": "missed, with an error in a change of 4.1% among films, against a bar of 3.5% and 19% for predicting no change", "least_change_taken_as_resolved": "7%"}, "dielectric constant κ": {"bar": "missed, with an error in a change of 37% (45% among films), against a bar of 15% and 90% for predicting no change", "least_change_taken_as_resolved": "57%"}, "mean bond length": {"bar": "missed, with an error in a change of 2.7% among films, against a bar of 2% and 22% for predicting no change", "least_change_taken_as_resolved": "4%"}, "mean coordination number": {"bar": "missed, with an error in a change of 13% (15% among films), against a bar of 10% and 69% for predicting no change", "least_change_taken_as_resolved": "17%"}}}, "atoms_in_the_cell": {"Ga": 4, "O": 55, "Sn": 11, "Zn": 27}, "density_g_per_cm3": 5.98, "youngs_modulus_gpa": 114.397, "mean_coordination": 4.786, "mean_bond_length_angstrom": 2.008, "formation_energy_ev_per_atom": -1.694, "static_dielectric_constant": 16.204, "refractive_index": 2.115, "bulk_modulus_gpa": 97.87, "shear_modulus_gpa": 43.824, "electronic_dielectric_constant": 4.232, "hse06_gap_between_levels_at_gamma_ev": 2.259, "failures": [], "structure_from_the_learned_potential": {"cubic_cell_side_angstrom": 10.566, "positions_angstrom": {"Ga": [[7.156, 4.589, 2.93], [2.881, 0.421, 8.183], [2.103, 8.954, 5.712], [4.325, 9.242, 0.27]], "O": [[6.398, 6.638, 7.016], [10.265, 8.886, 10.205], [5.628, 1.009, 4.096], [1.023, 6.402, 0.468], [6.405, 5.582, 9.887], [3.412, 2.846, 1.356], [6.83, 4.846, 4.694], [6.098, 9.481, 6.757], [6.429, 1.506, 7.266], [9.738, 4.868, 5.543], [0.988, 4.672, 3.129], [7.363, 0.241, 9.796], [9.929, 7.121, 2.711], [8.646, 2.302, 5.089], [10.114, 0.926, 10.381], [5.058, 0.109, 1.374], [1.09, 3.823, 8.308], [6.571, 6.185, 2.168], [5.461, 2.771, 9.98], [0.5, 10.147, 1.978], [1.617, 7.263, 5.042], [1.851, 4.58, 5.783], [4.498, 4.422, 7.418], [0.271, 2.137, 2.782], [8.899, 6.303, 0.031], [3.44, 5.75, 2.456], [5.791, 8.293, 10.13], [2.586, 8.747, 10.406], [8.457, 10.147, 4.726], [0.629, 9.68, 4.871], [3.969, 8.37, 2.005], [5.877, 3.505, 2.151], [3.84, 3.557, 4.521], [1.931, 9.597, 7.46], [3.139, 0.812, 3.215], [0.858, 1.984, 5.291], [9.724, 1.2, 7.594], [0.428, 3.822, 0.398], [2.006, 1.276, 9.593], [1.106, 6.685, 8.29], [7.904, 8.689, 1.613], [7.341, 4.144, 7.262], [4.341, 10.54, 9.309], [8.954, 8.795, 7.929], [4.002, 7.552, 7.724], [4.333, 6.397, 4.94], [5.922, 8.552, 3.889], [8.557, 7.472, 5.198], [8.942, 4.269, 2.643], [9.169, 5.904, 7.882], [3.776, 9.489, 5.196], [3.678, 5.598, 10.067], [8.638, 2.986, 9.284], [3.681, 1.567, 6.977], [7.83, 1.311, 1.898]], "Sn": [[2.574, 5.595, 4.27], [7.985, 5.745, 6.128], [5.001, 6.049, 8.465], [10.258, 5.46, 1.607], [7.088, 7.131, 0.533], [8.173, 2.384, 7.115], [4.501, 9.855, 3.304], [4.454, 2.391, 3.07], [0.148, 2.486, 9.374], [10.274, 3.397, 4.301], [9.933, 7.383, 8.987]], "Zn": [[9.699, 1.033, 1.702], [5.175, 0.498, 6.032], [5.14, 2.75, 8.047], [1.215, 10.202, 0.121], [7.252, 2.109, 10.484], [1.246, 0.522, 3.573], [1.604, 3.17, 1.81], [2.431, 8.053, 8.611], [10.392, 7.725, 4.5], [7.821, 8.54, 3.631], [5.065, 7.935, 6.036], [5.126, 4.709, 5.614], [9.139, 10.328, 9.102], [1.775, 5.148, 9.628], [8.03, 4.816, 9.092], [0.524, 5.233, 6.992], [2.51, 2.803, 6.012], [6.131, 10.025, 8.57], [4.038, 1.525, 0.011], [2.747, 6.981, 1.091], [10.005, 8.61, 1.549], [7.928, 9.029, 6.323], [4.995, 6.891, 3.123], [7.619, 1.102, 3.862], [6.994, 10.306, 1.075], [4.765, 4.319, 0.579], [10.096, 0.481, 5.737]]}}, "structure_relaxed_by_dft": {"cubic_cell_side_angstrom": 10.551, "positions_angstrom": {"Ga": [[7.151, 4.574, 2.929], [2.88, 0.419, 8.169], [2.1, 8.922, 5.703], [4.327, 9.223, 0.254]], "O": [[6.378, 6.638, 7.009], [10.248, 8.873, 10.188], [5.615, 1.01, 4.087], [1.021, 6.405, 0.481], [6.387, 5.566, 9.889], [3.409, 2.851, 1.35], [6.81, 4.837, 4.693], [6.081, 9.472, 6.733], [6.429, 1.497, 7.265], [9.707, 4.838, 5.551], [0.994, 4.661, 3.116], [7.357, 0.249, 9.787], [9.892, 7.101, 2.717], [8.638, 2.296, 5.082], [10.107, 0.933, 10.374], [5.055, 0.103, 1.37], [1.1, 3.817, 8.284], [6.574, 6.18, 2.172], [5.461, 2.779, 9.974], [0.509, 10.126, 1.98], [1.614, 7.229, 5.031], [1.804, 4.543, 5.739], [4.467, 4.438, 7.434], [0.269, 2.129, 2.782], [8.889, 6.284, 0.028], [3.45, 5.718, 2.442], [5.78, 8.256, 10.091], [2.577, 8.745, 10.394], [8.453, 10.124, 4.696], [0.618, 9.643, 4.861], [3.971, 8.345, 2.0], [5.871, 3.493, 2.147], [3.835, 3.554, 4.522], [1.907, 9.592, 7.445], [3.135, 0.807, 3.19], [0.869, 1.953, 5.287], [9.719, 1.2, 7.586], [0.429, 3.822, 0.391], [2.021, 1.288, 9.592], [1.084, 6.678, 8.27], [7.898, 8.672, 1.596], [7.308, 4.132, 7.253], [4.345, 10.521, 9.288], [8.936, 8.798, 7.903], [3.98, 7.562, 7.706], [4.323, 6.386, 4.932], [5.921, 8.544, 3.88], [8.537, 7.452, 5.19], [8.936, 4.252, 2.639], [9.131, 5.898, 7.872], [3.765, 9.483, 5.177], [3.665, 5.628, 10.064], [8.633, 2.986, 9.267], [3.69, 1.574, 6.973], [7.812, 1.33, 1.89]], "Sn": [[2.578, 5.568, 4.256], [7.964, 5.734, 6.123], [4.99, 6.074, 8.469], [10.247, 5.446, 1.61], [7.084, 7.117, 0.531], [8.168, 2.384, 7.103], [4.5, 9.841, 3.291], [4.443, 2.392, 3.063], [0.155, 2.489, 9.36], [10.283, 3.386, 4.309], [9.897, 7.379, 8.965]], "Zn": [[9.679, 1.018, 1.709], [5.166, 0.508, 6.017], [5.149, 2.768, 8.038], [1.222, 10.202, 0.125], [7.248, 2.12, 10.49], [1.251, 0.522, 3.585], [1.604, 3.15, 1.802], [2.406, 8.044, 8.605], [10.373, 7.72, 4.5], [7.823, 8.501, 3.605], [5.054, 7.932, 6.014], [5.115, 4.699, 5.632], [9.13, 10.322, 9.096], [1.77, 5.146, 9.619], [8.007, 4.805, 9.09], [0.521, 5.238, 6.975], [2.507, 2.795, 6.031], [6.138, 10.034, 8.54], [4.039, 1.532, 0.001], [2.749, 6.975, 1.093], [10.022, 8.58, 1.546], [7.904, 9.02, 6.293], [4.998, 6.871, 3.122], [7.601, 1.108, 3.859], [6.992, 10.291, 1.077], [4.753, 4.33, 0.59], [10.081, 0.461, 5.734]]}}, "run_times": ["r²SCAN response to a field in our DFT code, 4 runs (97 atoms): 25 to 32 s each on one H100."]}